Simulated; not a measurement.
{"formula": "SrCaMgSbP", "space_group": "Cmc2_1", "property": "second-order optical susceptibility", "method": {"name": "r²SCAN perturbation theory to third order, for the electrons at low frequency with the ions held, on the structure from r²SCAN+rVV10", "program": "The DFT code, with our own scripts for the figures over directions", "known_error": "In our tests on CdTe, ZnGeP₂, GaAs and ZnO, whose gaps in r²SCAN are under 1.5 eV, the largest entries were 1.2, 1.2, 1.35 and 3.2 times those measured with infrared light (ZnO's by Zu et al., arXiv:2304.14532), and a smaller entry was far rougher."}, "notes": ["The response has local fields but no excitons, and keeps r²SCAN's own gap, which is about 1.2 eV on its k-mesh, though a mesh can miss the band edges.", "d is half of χ⁽²⁾, in Voigt's notation with x, y and z along a, b and c. Symmetry, and Kleinman's at low frequency, gives the entries that aren't listed, and all change sign in the inverted crystal.", "A powder's d is Kurtz and Perry's root mean square over orientations, which ignores phase matching. The largest d is a size, without its sign.", "The values leave out spin–orbit coupling.", "The remaining notes are on the crystal's structure and ground state.", "The gap in r²SCAN+rVV10 is typically 20 to 30% too narrow, by our tests."], "structure": {"cell": {"a": 4.42, "b": 16.774, "c": 7.64}, "sites": [["Sr", "4a", 0, 0.2158, 0], ["Ca", "4a", 0, 0.0372, 0.3718], ["Mg", "4a", 0, 0.4034, 0.2028], ["Sb", "4a", 0, 0.4323, 0.5782], ["P", "4a", 0, 0.1656, 0.6154]], "relaxed_in": "r²SCAN+rVV10", "starting_structure": "a calculated one from the Open Quantum Materials Database"}, "values": {"powder_d_pm_per_V": 7.59, "largest_d_with_pump_and_harmonic_polarised_alike_pm_per_V": 11.2, "light_polarised_for_that_d": "at θ = 43° from z and φ = 0° from x", "d_pm_per_V": {"d33": -8.74, "d32": 8.15, "d31": -7.61}, "refractive_indices_for_light_polarised": {"along a": 2.822, "along b": 2.771, "along c": 2.848}, "miller_ratio_pm_per_V": 0.023}, "ground_state": {"method": "r²SCAN+rVV10", "program": "dft", "energy_above_hull_meV_per_atom": 15, "magnetic_order": "none"}, "notes_on_the_results": {"notes": ["Miller's ratio is the powder's d over the cube of the mean linear susceptibility. The run bounds its own numerical error at 0.08 pm/V in an entry of d."]}, "run_times": {"this_property": ["r²SCAN DFPT Raman tensors and χ⁽²⁾ with their ground state (10 atoms, 75 k-points, 600-point k-mesh for the density and further k-points of its own for the field's response): 8.2 min on 16 vCPUs (Intel Xeon)."]}}